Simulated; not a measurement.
{"formula": "BaLa2Zn6", "space_group": "P6/mmm", "property": "orbital make-up of the electronic states", "method": {"name": "r²SCAN, with Löwdin's projections of the states", "program": "our DFT code", "known_error": "In our tests on 61 crystals, our DFT code and VASP agreed within 0.05 eV on a centre and 1 point on a share nine times in ten, but another choice of orbitals often changes a share by 10 to 60% of itself, and typically moves a centre by 0.1 eV, or by 0.3 for an early metal's d and 0.7 for a metal's p."}, "notes": ["Our DFT code projects the states on free atoms' orbitals, made orthogonal by Löwdin's method, and our own script averages over energy, so counts and shares are approximate.", "A shell's centre is the mean energy of the middle 80% of its filled states, over all its element's atoms, and its marks are the means around their 10% and 90% points. Its count includes its share of the bonds, so a formally empty shell has one too.", "In our tests against measurement (in arXiv:1505.05245 and arXiv:2007.11150), r²SCAN put the d states of Zn and Cd 1.6 to 3.2 eV too high.", "Energies are from the Fermi level, and states are counted down to −12 eV, or −17 for Ba 5p, La 5d and Zn 3d. A shell may have gaps between its marks, so its centre is a mean and needn't be a level. Weight in a distant band can pull a mark far out, and the centre too.", "Densities of states are of both spins, and are converged to about 5%, except beside narrow peaks and in dips. Those at the Fermi level are averaged over about 0.1 eV, so beside a steep edge they take in its tail.", "The empty d shell of Ba is projected on for the shares, and not for the counts.", "The d shells of Ba and La are wide enough to take in part of the neighbours' states, so their weight in the filled states and at the Fermi level can be too high.", "The f shell of La is empty in the free atom, so its count is mixed in from other states, and its weight in the filled states and at the Fermi level depends much on the projection.", "These states are calculated without spin–orbit coupling, which would split Ba 5p."], "caution": "Some of these results are doubtful; see the notes after them.", "values": {"filled_shells": {"Ba 5p": {"electrons_per_atom": 6.0, "centre_eV": -13.6, "lower_mark_eV": -14.0, "upper_mark_eV": -13.2}, "La 5d": {"electrons_per_atom": 2.8, "centre_eV": -1.76, "lower_mark_eV": -5.2, "upper_mark_eV": -0.2}, "La 4f": {"electrons_per_atom": 0.2, "centre_eV": -1.05, "lower_mark_eV": -4.4, "upper_mark_eV": -0.1}, "Zn 3d": {"electrons_per_atom": 10.0, "centre_eV": -7.27, "lower_mark_eV": -7.6, "upper_mark_eV": -7.0}}, "states_at_the_fermi_level_per_eV_per_atom": 0.87, "mean_states_per_eV_per_atom_in_ranges_from_the_fermi_level": {"−1.5 to 0 eV": 0.6, "−0.3 to 0 eV": 0.83, "0 to 0.3 eV": 0.89, "0 to 1.5 eV": 0.67}, "shares_at_the_fermi_level_percent": {"La 5d": 42, "Ba 5d": 12, "La 4f": 4, "Zn 3d": 1, "the rest": 41}, "states_at_the_fermi_level_per_eV_per_atom_of_its_element": {"Ba 5d": 0.96, "La 5d": 1.63, "La 4f": 0.15, "Zn 3d": 0.01}}, "structure": {"cell": {"a": 8.069, "c": 3.857}, "sites": [["Ba", "1a", 0, 0, 0], ["La", "2c", "1/3", "2/3", 0], ["Zn", "6k", 0.3407, 0, 0.5]], "relaxed_in": "r²SCAN", "starting_structure": "a calculated one from the Alexandria database"}, "ground_state": {"method": "r²SCAN", "program": "our DFT code", "energy_above_hull_meV_per_atom": 62, "magnetic_order": "none"}, "notes_on_the_results": {"notes": ["Within 1.5 eV of the Fermi level the density of states, per eV and atom and averaged over about 0.1 eV, is highest (1.08) at +0.30 eV. It stays above half of that from −1.13 to +1.03 eV. Within 1.5 eV of the Fermi level it is lowest (0.20) at the lower end of that range.", "The rest of the states lies in shells that aren't named, such as most elements' outer s, or in no orbital, as between the atoms. At the Fermi level it is so large that the named shells are a poor description. Most metals' empty p shells aren't projected on, so their neighbours' counts and shares take in part of that weight."]}, "run_times": {"this_property": ["Our DFT code, r²SCAN single point with density of states, 2 runs (9 atoms, 225 k-points, 1,700-point k-mesh for the density of states): 15 to 16 s each on 16 vCPUs (AMD EPYC).", "Of these, the runs added for the analysis of the shells (methods run: r²SCAN) used 4.0 vCPU-minutes.", "Of these, the runs added for the analysis of the Fermi level (methods run: r²SCAN) used 4.3 vCPU-minutes.", "A calculation may also rest on runs that weren't added for it."]}}